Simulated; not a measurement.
{"material": "amorphous SiO₂/largely crystalline HfO₂ with an oxide layer of 75% Ra and 25% Ta", "family": "dipole layers between amorphous silica and largely crystalline hafnia", "design": {"dopant": "Ra", "codopant": "Ta", "share": 25}, "added_cations_1e14_per_cm2": {"Ra": 5.44, "Ta": 1.81}, "method": "Learned potentials made this structure. NEP89 quenched the two films, and PET-MAD relaxed them, and then, with every mass set to 25 u, melted the middle of the stack at 5000 K, held it at 3200 K for 4.5 ps, cooled it to 1400 K in 9 ps and then to 100 K, and relaxed it. r²SCAN at 500 eV (PAW, Γ point, dipole correction) then relaxed it for up to 12 steps, towards 0.12 eV/Å. Atoms tagged 0 stayed where the potentials put them, and those tagged 2 moved as one body. The undoped stacks' and crystalline oxides' values were calculated beforehand in the DFT code, with the same PAW files. A threshold shift is the vacuum step of a blank, which is the same stack with a layer of HfO₂, less this stack's.", "check_against_measurements": "This method missed its check: for six elements, differences between mean shifts were 0.32 V off, where 0.25 was allowed and predicting no change gives 0.44. That supports a large change's direction, and not its size. The other quantities are unchecked. No measured shift was compared for Ra.", "limits": "There is no silicon channel, gate metal or fixed charge, and the layer was put at the interface by hand. The potentials have no explicit long-range electrostatics. PET-MAD's energies favour large dipoles more than r²SCAN's do, so it probably exaggerates differences between layers. The slab's free faces can set its gap. The melt's height is fixed by an assumed volume for each oxide, which the added thickness mostly repeats.", "note": "This is one small glass. Its step scatters from glass to glass by 0.6 to 1.2 V, depending on the layer, so only the mean of many is a prediction. A state's shares are as the DFT code divides it among the atoms, and another division would give other shares.", "zero_of_the_shifts": "The blank only adds HfO₂ to HfO₂, which should shift nothing, yet its vacuum step lies 0.26 ± 0.05 V from that of the stack with no layer, for an unknown cause. So the zero of these shifts is unsure by about that much, and those from the blank were mostly more negative than the measured ones.", "threshold_shift_of_all_cells_V": {"mean": -0.951, "standard_error": 0.089, "cells": 128, "mean_from_the_stack_with_no_layer": -0.686}, "r2SCAN": {"vacuum_step_hafnia_less_silica_eV": -2.095, "slab_gap_eV": 3.702, "highest_filled_state_shares": {"O": 0.95, "Si": 0.01, "Hf": 0.0, "Ra": 0.03, "Ta": 0.01}, "lowest_empty_state_shares": {"O": 0.4, "Si": 0.0, "Hf": 0.59, "Ra": 0.0, "Ta": 0.0}, "threshold_shift_V": 0.805, "largest_force_left_eV_per_angstrom": 0.674, "dopants": {"Ra": {"effective_coordination_number": 5.37, "oxygen_bond_angstrom": 2.75, "share_of_its_oxygens_on_Si": 0.24, "share_of_its_oxygens_on_Hf": 0.52}, "Ta": {"effective_coordination_number": 4.06, "oxygen_bond_angstrom": 1.877, "share_of_its_oxygens_on_Si": 0.44, "share_of_its_oxygens_on_Hf": 0.0}}, "Si_O_Si_bridges": 45, "oxygens_on_one_Si": 6, "O_O_bonds": 0}, "structure_from_the_learned_potentials": {"cell_angstrom": [10.5, 10.5, 30.0], "elements": "O O O Si O Si Si Si Si O O O Si O O Si O O Si O Si O O Si O Si O Si O Si O O O O O Si O O Si O Si O O O O O O Si O O O O O O O Si O Si Si Si Si O Si O O O O O Si O O O O Hf O Hf Hf O O O O O O O O O Hf Hf O O O Hf O Hf O O O O Hf O Hf O O O Hf O Hf Hf O O O O Hf Hf Hf O Hf Hf O Hf O O O Hf Hf Hf O O O Hf O Hf O O O O O O O O Hf O O O O Ra O Ta Ra O O O Ra O O O O Ra Ta Ra O O Ra", "tags": "1010011110010111110000110000100011111101010100100001000111101011010101002212212212222111212111222221221121112122122111121111221212211121211112221111111111111111111", "positions_angstrom": [[2.642, 5.025, 10.252], [8.64, 5.703, 7.588], [2.068, 9.757, 9.254], [5.654, 4.928, 6.779], [6.681, 10.021, 8.888], [5.512, 2.102, 9.312], [2.249, 3.834, 12.993], [3.056, 6.497, 11.758], [1.394, 4.671, 9.249], [6.353, 4.644, 8.225], [8.553, 8.902, 7.47], [3.575, 3.367, 12.104], [1.719, 0.686, 8.569], [0.44, 0.54, 11.717], [8.456, 6.734, 12.422], [9.963, 9.977, 11.1], [4.683, 0.843, 9.918], [10.343, 8.366, 11.162], [2.967, 1.622, 6.0], [2.766, 3.223, 5.689], [8.082, 9.222, 8.968], [2.188, 3.916, 8.058], [7.984, 7.915, 9.972], [3.98, 4.287, 10.83], [8.873, 7.211, 5.441], [7.969, 4.474, 8.435], [9.904, 9.843, 5.429], [2.728, 4.519, 6.643], [1.011, 2.931, 12.408], [0.227, 0.651, 5.97], [0.451, 7.987, 6.811], [4.494, 1.259, 5.507], [7.997, 3.512, 12.48], [9.221, 10.178, 9.667], [8.227, 4.445, 10.01], [2.914, 8.392, 9.366], [1.48, 1.697, 9.784], [8.532, 9.516, 12.07], [8.563, 2.838, 6.047], [4.516, 5.718, 11.47], [8.208, 5.837, 6.018], [6.855, 2.265, 10.225], [2.876, 1.287, 7.594], [4.641, 3.426, 9.668], [8.455, 3.114, 7.661], [5.592, 3.574, 5.913], [3.469, 7.671, 12.881], [9.53, 8.482, 6.257], [0.432, 0.506, 7.586], [6.58, 5.996, 5.97], [1.726, 0.815, 5.308], [2.467, 7.506, 10.637], [4.114, 5.325, 6.904], [0.811, 6.047, 8.597], [7.326, 1.817, 5.632], [8.815, 7.81, 11.383], [7.131, 0.871, 13.466], [5.447, 9.931, 9.956], [7.058, 10.038, 12.657], [1.43, 6.865, 7.345], [8.087, 3.093, 10.916], [1.761, 5.754, 6.194], [0.476, 2.288, 10.945], [0.378, 3.828, 10.115], [8.563, 4.352, 5.362], [6.651, 8.788, 13.685], [5.712, 1.647, 7.746], [4.491, 8.715, 9.574], [5.797, 2.002, 6.175], [5.972, 9.757, 11.488], [2.737, 7.598, 7.975], [9.898, 2.016, 5.666], [8.161, 3.05, 22.878], [9.635, 10.048, 24.263], [3.323, 4.881, 17.414], [9.637, 3.049, 24.263], [1.798, 8.298, 23.16], [6.308, 8.306, 20.853], [0.431, 4.797, 24.631], [2.911, 6.548, 22.875], [6.854, 1.32, 21.061], [5.632, 6.55, 22.681], [8.49, 1.3, 24.692], [3.238, 4.799, 24.689], [8.159, 6.552, 22.879], [1.35, 6.478, 18.986], [8.137, 1.354, 19.374], [2.75, 1.135, 19.178], [0.43, 8.299, 24.634], [3.872, 9.693, 19.545], [5.63, 10.049, 22.682], [5.561, 10.189, 20.492], [1.504, 4.826, 21.024], [8.123, 4.744, 19.264], [0.384, 3.048, 22.675], [5.679, 1.298, 24.638], [2.913, 3.049, 22.875], [8.49, 8.301, 24.692], [4.384, 3.048, 24.265], [6.803, 3.03, 18.96], [7.048, 1.3, 23.167], [3.237, 1.3, 24.688], [1.466, 8.306, 21.013], [9.572, 8.286, 20.176], [7.049, 4.8, 23.165], [4.355, 4.57, 20.441], [5.579, 6.407, 20.527], [9.23, 8.271, 17.989], [0.382, 10.048, 22.676], [3.87, 6.919, 19.614], [0.382, 6.549, 22.676], [8.491, 4.801, 24.691], [2.764, 4.969, 19.273], [7.046, 8.3, 23.168], [1.8, 4.797, 23.16], [2.729, 8.223, 17.167], [2.419, 8.299, 19.063], [5.619, 3.053, 20.607], [6.887, 4.772, 21.039], [4.382, 10.048, 24.266], [7.742, 8.37, 16.748], [3.231, 1.254, 17.302], [4.227, 9.574, 15.037], [0.076, 6.534, 20.562], [1.799, 1.299, 23.159], [9.635, 6.549, 24.263], [6.54, 6.034, 18.838], [5.679, 4.798, 24.636], [9.499, 4.814, 20.749], [4.382, 6.547, 24.266], [5.634, 3.048, 22.681], [0.087, 10.056, 20.552], [9.35, 3.014, 18.937], [9.254, 6.246, 18.527], [3.237, 8.299, 24.687], [6.553, 0.077, 18.824], [0.43, 1.3, 24.631], [9.506, 1.28, 20.84], [5.18, 6.835, 15.122], [1.515, 1.26, 20.989], [0.275, 3.042, 20.538], [2.91, 10.049, 22.876], [8.159, 10.05, 22.879], [5.678, 8.299, 24.64], [4.354, 1.554, 20.33], [1.56, 10.444, 15.657], [7.496, 3.223, 15.333], [4.835, 8.228, 14.019], [4.593, 3.141, 16.036], [9.341, 2.1, 10.857], [0.013, 8.331, 16.578], [1.348, 10.102, 18.955], [1.566, 6.018, 15.829], [9.244, 10.342, 18.605], [9.732, 1.531, 14.801], [2.518, 3.643, 14.554], [9.883, 4.546, 14.65], [5.321, 8.171, 17.491], [8.905, 3.077, 14.165], [7.682, 0.463, 15.938], [2.12, 5.505, 12.722], [1.843, 3.063, 19.158], [7.973, 6.372, 14.82]]}, "structure_after_r2SCAN": {"cell_angstrom": [10.5, 10.5, 30.0], "elements": "O O O Si O Si Si Si Si O O O Si O O Si O O Si O Si O O Si O Si O Si O Si O O O O O Si O O Si O Si O O O O O O Si O O O O O O O Si O Si Si Si Si O Si O O O O O Si O O O O Hf O Hf Hf O O O O O O O O O Hf Hf O O O Hf O Hf O O O O Hf O Hf O O O Hf O Hf Hf O O O O Hf Hf Hf O Hf Hf O Hf O O O Hf Hf Hf O O O Hf O Hf O O O O O O O O Hf O O O O Ra O Ta Ra O O O Ra O O O O Ra Ta Ra O O Ra", "tags": "1010011110010111110000110000100011111101010100100001000111101011010101002212212212222111212111222221221121112122122111121111221212211121211112221111111111111111111", "positions_angstrom": [[2.49, 4.838, 10.329], [8.64, 5.703, 7.588], [2.068, 9.762, 9.257], [5.654, 4.928, 6.779], [6.681, 10.021, 8.888], [5.483, 2.085, 9.32], [2.212, 3.903, 12.938], [2.991, 6.558, 11.752], [1.322, 4.63, 9.215], [6.353, 4.644, 8.225], [8.553, 8.902, 7.47], [3.646, 3.462, 12.219], [1.719, 0.686, 8.569], [0.393, 0.611, 11.657], [8.782, 6.642, 12.293], [9.962, 10.02, 11.043], [4.672, 0.808, 9.93], [10.448, 8.447, 11.016], [2.967, 1.622, 6.0], [2.766, 3.223, 5.689], [8.082, 9.222, 8.968], [2.188, 3.916, 8.058], [8.047, 7.899, 9.939], [3.928, 4.29, 10.842], [8.873, 7.211, 5.441], [7.969, 4.474, 8.435], [9.904, 9.843, 5.429], [2.728, 4.519, 6.643], [1.054, 3.066, 12.185], [0.227, 0.651, 5.97], [0.451, 7.987, 6.811], [4.494, 1.259, 5.507], [7.628, 3.421, 12.587], [9.171, 10.249, 9.646], [8.113, 4.429, 10.042], [2.885, 8.379, 9.364], [1.425, 1.705, 9.756], [8.601, 9.45, 12.035], [8.563, 2.838, 6.047], [4.43, 5.786, 11.359], [8.208, 5.837, 6.018], [6.824, 2.214, 10.215], [2.876, 1.287, 7.594], [4.615, 3.413, 9.701], [8.455, 3.114, 7.661], [5.592, 3.574, 5.913], [3.379, 7.834, 12.723], [9.53, 8.482, 6.257], [0.432, 0.506, 7.586], [6.58, 5.996, 5.97], [1.726, 0.815, 5.308], [2.372, 7.419, 10.542], [4.114, 5.325, 6.904], [0.811, 6.047, 8.597], [7.326, 1.817, 5.632], [8.984, 7.774, 11.278], [7.062, 0.818, 13.28], [5.435, 9.896, 9.939], [7.108, 9.92, 12.588], [1.43, 6.865, 7.345], [7.936, 3.116, 11.02], [1.761, 5.754, 6.194], [0.377, 2.35, 10.87], [0.174, 3.769, 9.88], [8.563, 4.352, 5.362], [6.74, 8.728, 13.677], [5.712, 1.647, 7.746], [4.46, 8.687, 9.578], [5.797, 2.002, 6.175], [5.995, 9.607, 11.451], [2.737, 7.598, 7.975], [9.898, 2.016, 5.666], [7.61, 2.324, 22.935], [9.084, 9.323, 24.319], [2.949, 4.292, 17.538], [9.086, 2.323, 24.319], [1.246, 7.573, 23.216], [5.819, 7.58, 20.955], [-0.12, 4.071, 24.687], [2.36, 5.823, 22.932], [6.343, 0.585, 21.121], [5.08, 5.825, 22.738], [7.938, 0.574, 24.748], [2.687, 4.073, 24.746], [7.608, 5.826, 22.935], [0.865, 5.751, 19.04], [7.648, 0.649, 19.451], [2.244, 0.426, 19.235], [-0.121, 7.574, 24.69], [3.381, 8.98, 19.539], [5.079, 9.323, 22.738], [5.071, 9.435, 20.46], [0.987, 4.124, 21.102], [7.631, 4.001, 19.377], [-0.167, 2.322, 22.731], [5.128, 0.573, 24.694], [2.362, 2.323, 22.931], [7.939, 7.575, 24.748], [3.833, 2.322, 24.322], [6.311, 2.312, 19.045], [6.497, 0.574, 23.223], [2.686, 0.574, 24.745], [0.939, 7.593, 21.058], [9.016, 7.589, 20.309], [6.498, 4.074, 23.221], [3.864, 3.859, 20.522], [5.077, 5.697, 20.598], [8.541, 7.554, 18.085], [-0.17, 9.322, 22.732], [3.377, 6.218, 19.7], [-0.169, 5.824, 22.733], [7.94, 4.076, 24.747], [2.295, 4.264, 19.354], [6.495, 7.575, 23.225], [1.249, 4.072, 23.216], [2.099, 7.538, 17.206], [1.934, 7.604, 19.115], [5.101, 2.321, 20.66], [6.379, 4.042, 21.121], [3.83, 9.323, 24.322], [7.045, 7.637, 16.904], [2.576, 0.637, 17.37], [4.326, 9.104, 15.199], [-0.458, 5.816, 20.583], [1.248, 0.574, 23.215], [9.084, 5.824, 24.319], [6.072, 5.302, 18.949], [5.128, 4.073, 24.692], [8.992, 4.081, 20.866], [3.831, 5.822, 24.322], [5.083, 2.322, 22.737], [-0.438, 9.332, 20.591], [8.876, 2.307, 19.027], [8.767, 5.546, 18.731], [2.686, 7.573, 24.744], [6.098, -0.638, 18.868], [-0.121, 0.574, 24.687], [8.997, 0.554, 20.919], [5.141, 6.445, 14.525], [1.0, 0.541, 21.059], [-0.223, 2.338, 20.599], [2.358, 9.324, 22.932], [7.608, 9.324, 22.935], [5.127, 7.573, 24.697], [3.869, 0.826, 20.341], [0.74, 9.695, 16.011], [6.695, 2.494, 15.441], [4.879, 8.081, 13.816], [3.969, 2.43, 15.939], [9.241, 2.183, 11.044], [-0.717, 7.55, 16.646], [0.831, 9.396, 18.996], [0.744, 5.219, 16.1], [8.736, 9.62, 18.679], [9.032, 0.881, 15.096], [2.232, 3.617, 14.506], [9.177, 3.753, 14.931], [4.613, 6.684, 17.119], [8.136, 2.336, 14.32], [6.846, -0.305, 16.119], [2.098, 5.577, 12.74], [1.337, 2.377, 19.25], [7.789, 5.912, 14.419]]}, "run_times": ["melt and quench of 2 cells with the learned potential PET-MAD, 64 runs (163 atoms): 2,093 to 5,482 s each on 4 vCPUs (AMD EPYC, Intel Xeon).", "r²SCAN relaxation, 128 runs (163 atoms): 359 to 2,235 s each on 16 vCPUs (AMD EPYC, Intel Xeon).", "HSE06 single point, 4 runs (163 atoms): 521 to 1,198 s each on 16 vCPUs (AMD EPYC, Intel Xeon)."]}